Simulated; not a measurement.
{"formula": "KLaPuCl6", "space_group": "P-31c", "property": "Bader charges", "method": {"name": "r²SCAN+U (U = 1 eV on Pu), with Bader's analysis of the density", "program": "our DFT code", "known_error": "In our tests on over 100 crystals, our DFT code's and VASP's mean charges of an element differed by 0.01 e in the median, and by about 0.3 e at most, in perchlorates, where our DFT code's match a calculation with all the electrons."}, "notes": ["A Bader charge is not an oxidation state: in a salt it's usually smaller, and in an alloy it also counts how the atoms share the space.", "Our own script averages the atoms' charges, and gives any maximum of the density on a bond between two like atoms of a non-metal or metalloid to those atoms.", "The values leave out spin–orbit coupling.", "The remaining notes are on the crystal's structure and ground state.", "The ground state's two gaps alone don't show whether spin–orbit coupling has inverted the bands.", "With spin–orbit coupling a gap in r²SCAN+U is usually too narrow, unless the bands are inverted, so it needn't be nearer the real one than the gap without.", "r²SCAN+U can choose the wrong magnetic order, or give one to a crystal that really has none."], "caution": "The crystal's structure or ground state is in some doubt; see the notes after the results.", "structure": {"cell": {"a": 7.444, "c": 12.929}, "sites": [["K", "2b", 0, 0, 0], ["La", "2c", "1/3", "2/3", 0.25], ["Pu", "2d", "2/3", "1/3", 0.25], ["Cl", "12i", 0.0054, 0.3618, 0.1318]], "relaxed_in": "r²SCAN+U (U = 1 eV on Pu)", "starting_structure": "a calculated one from the Alexandria database"}, "values": {"mean_charges_e": {"K": 0.89, "La": 2.09, "Pu": 1.64, "Cl": -0.77}, "mean_basin_volumes_Å3": {"K": 22.7, "La": 21.3, "Pu": 24.1, "Cl": 38.1}}, "ground_state": {"method": "r²SCAN+U", "program": "our DFT code", "energy_above_hull_meV_per_atom": 51, "magnetic_order": "ferromagnetic", "kind_of_order_is_decided_in_this_method": false}, "notes_on_the_results": {"notes": ["The basins leave out 4% of the cell, where the density is under 0.001 electrons per bohr³.", "The remaining notes are on the crystal's structure and ground state.", "The lowest calculated mixture of competing phases rests on the fitted energy of Pu, with which that metal's compounds can be off by 1 eV for each of its atoms. Alloys and other metal-rich compounds of Pu are left out in r²SCAN+U, and one of them might lower the mixture.", "The ground state's moments on plutonium are the spins alone, without the orbital moments that spin–orbit coupling brings. The real moments on plutonium, and their order, may be quite different, or they may vanish.", "The magnetic order is undecided, since the lowest states are too close to rank with confidence. The spins lie 7.4 Å or more apart and hardly couple, so they would be paramagnetic at all but the lowest temperatures."]}, "run_times": {"this_property": ["Our DFT code, r²SCAN+U single point with Bader charges (18 atoms, 75 k-points, spin-polarised): 61 s on 16 vCPUs (Intel Xeon)."]}}